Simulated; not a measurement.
{"formula": "PtF3", "space_group": "R-3", "property": "magnetic ground state among collinear orders", "method": {"name": "r²SCAN", "program": "dft", "known_error": "On insulators without a U in our tests, it told rightly whether a magnet has a net moment or is an antiferromagnet in 124 of 135, missed measured ordered moments by 0.4 μB on average, and gave an order to 9 of 22 that really have none. Its competing phases and elements may have used any of our builds. Put on one zero, their energies agreed within 0.13 meV per atom in nine of ten, but about one magnetic run in fifty ended in another state."}, "notes": ["The moments are spins alone, and a site's is that within a sphere whose radius is about 0.4 of its atom's shortest bond.", "A label such as Pt1 counts that element's sites, in the structure's order.", "The values with spin–orbit coupling rest on a further run, with no atom moved and the spins started along c. All the others leave it out.", "With spin–orbit coupling a gap in r²SCAN is usually too narrow, so it needn't be nearer the real one than the gap without.", "The magnetic orders were compared without spin–orbit coupling, which is strong on Pt, and can change which is lowest."], "caution": "Some of these results are doubtful; see the notes after them.", "values": {"magnetic_order": "ferromagnetic", "kind_of_order_is_decided_in_this_method": true, "net_moment_μB_per_formula_unit": 1.0, "magnetisation_T": 0.22, "site_moments_μB": {"Pt1": 1.24, "Pt2": 0.11, "F": 0.06}, "with_spin_orbit": {"sizes_of_spin_moments_μB": {"Pt": {"from": 0.11, "to": 1.19}}, "net_spin_moment_μB_per_formula_unit": 0.96}, "without_it_on_the_same_k_points": {"sizes_of_spin_moments_μB": {"Pt": {"from": 0.11, "to": 1.24}}, "net_spin_moment_μB_per_formula_unit": 1.0}, "list_of_orders": [{"order": "parallel spins", "energy_meV_per_magnetic_atom": 0}, {"order": "spins opposed in 1/3 of the Pt1–Pt1 pairs at 5.06 Å and 1/6 at 5.64 Å", "energy_meV_per_magnetic_atom": 4.0}, {"order": "spins opposed in 2/3 of the Pt1–Pt1 pairs at 5.06 Å and 2/3 at 5.64 Å", "energy_meV_per_magnetic_atom": 5.6}, {"order": "spins opposed in 2/3 of the Pt1–Pt1 pairs at 5.06 Å and 1/3 at 5.64 Å", "energy_meV_per_magnetic_atom": 9.3}]}, "measured": ["Measured: saturation moment per atom 0.2 μB (LiSbF6 type, 4.2 K, magnetization vs 1/H)."], "structure": {"cell": {"a": 5.057, "c": 14.492}, "sites": [["Pt", "3a", 0, 0, 0], ["Pt", "3b", 0, 0, 0.5], ["F", "18f", 0.0237, 0.347, 0.2458]], "relaxed_in": "r²SCAN", "starting_structure": "a calculated one from the Open Quantum Materials Database"}, "ground_state": {"method": "r²SCAN", "program": "dft", "energy_above_hull_meV_per_atom": 26}, "notes_on_the_results": {"notes": ["By their coarse meshes of k-points, the list's energies can be several meV off.", "This is the lowest state found from six collinear starts. The list's distances and energies, per magnetic atom, are from rougher runs with fewer k-points, on the structure relaxed from parallel spins. With the full k-points, and relaxed only where that promised a gain, the best other state of short period (spins opposed in 2/3 of the pairs at 5.06 Å and 2/3 at 5.64 Å) lies 5.9 meV per magnetic atom higher. An order that turns over less often, as with two layers up and two down, or unevenly, as with one spin in four, lies closer to parallel spins, at +4.8 meV per magnetic atom with the full k-points, but isn't counted as the best other state. The list leaves out further states, from +11.6 up. The atoms that count as magnetic here are half of the Pt.", "Without a U, the gap in r²SCAN of a compound with moments on an open d shell can be several times too narrow."]}}